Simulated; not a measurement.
{"formula": "Fe4O(PO4)2", "space_group": "P2_1/c", "property": "surface energy and band edges", "of": {"face": "(0 0 1)", "termination": "O, with half a plane of Fe2O6 at 0.49 Å and FeP at 1.07 Å beneath it as cut"}, "method": {"name": "r²SCAN+U (U = 2.5 eV on Fe) on a slab", "program": "dft", "known_error": "Magnets with a gap are untested, and on ten faces of other crystals ionisation energies were on average 0.8 eV too low in r²SCAN and 0.4 eV off in HSE06, and up to 1.7 and 1.1 too low. No slab in those tests had a U."}, "notes": ["The slab was started in the crystal's magnetic order, and no other was tried at the face.", "The band edges are the crystal's own, and leave out the face's states in the gap.", "The moments are sizes, for each element's outermost atoms, however deep those lie. Each is within a sphere whose radius is about 0.4 of its atom's shortest bond, so a change in that bond at the face changes the value by that alone.", "The cut isn't flat, but goes round some atoms.", "The cut breaks 18.7 Fe–O (2.07 to 2.36 Å) bonds per nm², for the two new faces together.", "The slab is bare and stoichiometric. A learned potential (PET-OMat) chose its cut and starting positions, from which r²SCAN+U relaxed it, with its middle held. A reconstruction may have been missed.", "The remaining notes are on the crystal's structure and ground state.", "In our tests on oxides, the gap in r²SCAN with a U missed measured ones by 0.5 eV on average, and was about as often too wide as too narrow.", "r²SCAN+U can choose the wrong magnetic order, or give one to a crystal that really has none."], "caution": "Some of these results are doubtful; see the notes after them.", "values": {"surface_energy_J_per_m2": 0.73, "ionisation_energy_eV": 5.93, "electron_affinity_eV": 3.39, "gap_at_face_eV": 2.44, "filled_surface_states_above_valence_top_eV": 0.1, "tensile_surface_stress_averaged_over_directions_N_per_m": 1.1, "outer_atoms_move_out_from_slab_middle_A": {"O": 0.0}, "moment_within_spheres_of_topmost_atoms_μB": {"Fe": 3.43}, "their_moment_within_spheres_in_the_crystal_μB": {"Fe": 3.41}}, "structure": {"cell": {"a": 6.608, "b": 11.323, "c": 9.326, "beta": 104.19}, "sites": [["Fe", "4e", 0.0271, 0.1329, 0.3189], ["Fe", "4e", 0.2698, 0.119, 0.7505], ["Fe", "4e", 0.3218, 0.6037, 0.4665], ["Fe", "4e", 0.4511, 0.5935, 0.1195], ["P", "4e", 0.2033, 0.1721, 0.075], ["P", "4e", 0.2601, 0.6285, 0.8149], ["O", "4e", 0.0059, 0.1071, 0.0845], ["O", "4e", 0.0397, 0.6689, 0.742], ["O", "4e", 0.1684, 0.2013, 0.5146], ["O", "4e", 0.2564, 0.5581, 0.2383], ["O", "4e", 0.2702, 0.5064, 0.8959], ["O", "4e", 0.3236, 0.1949, 0.2398], ["O", "4e", 0.3355, 0.0969, 0.9928], ["O", "4e", 0.3655, 0.712, 0.9433], ["O", "4e", 0.3899, 0.6179, 0.6986]], "relaxed_in": "r²SCAN+U (U = 2.5 eV on Fe)", "starting_structure": "a measured one from the Crystallography Open Database", "slab": {"atoms": 180, "thickness_A": 27.1, "surface_cell": {"a": 6.61, "b": 11.32, "gamma": 90.0}}}, "ground_state": {"method": "r²SCAN+U", "program": "dft", "energy_above_hull_meV_per_atom": 5, "magnetic_order": "ferrimagnetic"}, "notes_on_the_results": {"notes": ["Those differ slightly, which adds to the error of any difference between the runs, and can by itself fail a check.", "A calculation of the band edges in HSE06 failed.", "In the slab's middle, the orbitals that have a U started from the crystal's own filling. Near its faces they went on from a thinner slab's, which had started from that too. The free atoms were slightly shaken. Some or all of the outer Fe ions ended in another filling than the crystal's. The outer ions' other fillings weren't searched, and one may lie lower.", "The remaining notes are on the crystal's structure and ground state.", "The lowest calculated mixture of competing phases rests on the fitted energy of Fe, with which that metal's compounds are usually off by 0.1 eV for each of its atoms, and seldom by over 0.3. Alloys and other metal-rich compounds of Fe are left out in r²SCAN+U, and one of them might lower the mixture."]}, "run_times": {"this_property": ["The learned potential PET-OMat, first guess at the structure, which DFT may not use (60 atoms): 10 s on 4 vCPUs (AMD EPYC).", "The learned potential PET-OMat, screening and relaxations of candidate slabs, 5 runs: from 15 s (at most 96 atoms) to 23 min (at most 200 atoms, 11 faces) on 16 vCPUs, summing to 32 min.", "r²SCAN+U relaxation in a fixed cell, 7 runs (spin-polarised): from 5.0 min (60 atoms, 24 k-points, 6 steps) to 35 min (120 atoms, 6 k-points, cell with vacuum, 8 steps) on 16 vCPUs (Intel Xeon), summing to 2.0 h.", "r²SCAN+U single point, 10 runs (spin-polarised): from 53 s (60 atoms, 24 k-points) to 16 min (180 atoms, 6 k-points, cell with vacuum) on 16 vCPUs (Intel Xeon), summing to 45 min.", "r²SCAN+U single point with band energies, 3 runs (spin-polarised): from 36 s (60 atoms, 12 k-points, bands at 1 k-point) to 26 min (180 atoms, 8 k-points, bands at 17 k-points, cell with vacuum) on 16 vCPUs (Intel Xeon), summing to 46 min.", "HSE06 single point (60 atoms, 12 k-points, spin-polarised): 2.5 min on 32 vCPUs (Intel Xeon).", "HSE06 single point, with its SCF unconverged, 4 runs (120 atoms, 4 k-points, spin-polarised, cell with vacuum): 75 to 82 min each on 32 vCPUs (Intel Xeon), summing to 5.2 h.", "r²SCAN+U relaxation in a fixed cell, with its SCF unconverged (60 atoms, 6 k-points, spin-polarised, cell with vacuum): 12 min on 16 vCPUs (Intel Xeon).", "r²SCAN+U relaxation in a fixed cell (60 atoms, 6 k-points, spin-polarised, cell with vacuum, 12 steps): 63 min on 32 vCPUs (Intel Xeon).", "Together these used 269 vCPU-hours.", "These runs were for 3 cuts of its faces together."]}}